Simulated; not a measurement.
{"formula": "CsLiNpBr5", "space_group": "P-1", "property": "magnetic ground state among collinear orders", "method": {"name": "r²SCAN+rVV10", "program": "dft", "known_error": "On compounds of Ce, Yb and the actinides in our tests, it told rightly whether a magnet has a net moment or is an antiferromagnet in 29 of 41, and gave moments to 30 of 43 that have no magnetic order."}, "notes": ["The moments are spins alone, and a site's is that within a sphere whose radius is about 0.4 of its atom's shortest bond.", "A label such as Np1 counts that element's sites, in the structure's order.", "The values with spin–orbit coupling rest on a further run, with no atom moved and the spins started along c. All the others leave it out. A small change in an actinide's spin doesn't show that the coupling matters little.", "A partly filled 5f shell has several states in r²SCAN, and a calculation can end in one that is up to 0.1 eV per atom above the lowest, with another gap and another ranking of the magnetic orders. An order of the 5f electrons can distort a crystal far more here than it really does: in our tests it strained a cubic one by 3.5%.", "The moments on neptunium are the spins alone, without the orbital moment, which opposes the spin and is usually as large or larger. The real moments on neptunium, and their order, may be quite different, or they may vanish.", "r²SCAN puts the filled 5f levels of neptunium too high and the empty ones too low, so the real gap may be much wider than r²SCAN's, as it was by 1.5 to 2 eV in our tests of three dioxides.", "With spin–orbit coupling a gap in r²SCAN+rVV10 is usually too narrow, so it needn't be nearer the real one than the gap without."], "caution": "Some of these results are doubtful; see the notes after them.", "values": {"magnetic_order": "ferromagnetic", "kind_of_order_is_decided_in_this_method": false, "net_moment_μB_per_formula_unit": 4.0, "magnetisation_T": 0.17, "site_moments_μB": {"Np1": 3.76, "Np2": 3.74}, "with_spin_orbit": {"sizes_of_spin_moments_μB": {"Np": 3.62}, "net_spin_moment_μB_per_formula_unit": 3.88}, "without_it_on_the_same_k_points": {"sizes_of_spin_moments_μB": {"Np": 3.75}, "net_spin_moment_μB_per_formula_unit": 4.0}, "list_of_orders": [{"order": "parallel spins", "energy_meV_per_magnetic_atom": 0}, {"order": "spins opposed in none of the Np1–Np2 pairs at 5.12 Å, none of the Np1–Np1 pairs at 7.73 Å and all of the Np1–Np2 pairs at 7.86 Å", "energy_meV_per_magnetic_atom": 0.1}, {"order": "spins opposed in none of the Np1–Np2 pairs at 5.12 Å, all of the Np1–Np1 pairs at 7.73 Å and none of the Np1–Np2 pairs at 7.86 Å", "energy_meV_per_magnetic_atom": 0.1}, {"order": "spins opposed in all of the Np1–Np2 pairs at 5.12 Å, none of the Np1–Np1 pairs at 7.73 Å and all of the Np1–Np2 pairs at 7.86 Å", "energy_meV_per_magnetic_atom": 1.7}]}, "structure": {"cell": {"a": 7.732, "b": 8.097, "c": 10.234, "alpha": 111.22, "beta": 97.64, "gamma": 107.69}, "sites": [["Cs", "2i", 0.3774, 0.6962, 0.1732], ["Li", "2i", 0.2899, 0.6461, 0.6748], ["Np", "1a", 0, 0, 0], ["Np", "1b", 0, 0, 0.5], ["Br", "2i", 0.0485, 0.6599, 0.8208], ["Br", "2i", 0.0762, 0.2051, 0.8167], ["Br", "2i", 0.2834, 0.8469, 0.5397], ["Br", "2i", 0.299, 0.3289, 0.526], ["Br", "2i", 0.4027, 0.191, 0.1201]], "relaxed_in": "r²SCAN+rVV10", "starting_structure": "a calculated one from the Alexandria database"}, "ground_state": {"method": "r²SCAN+rVV10", "program": "dft", "energy_above_hull_meV_per_atom": 43}, "notes_on_the_results": {"notes": ["By their coarse meshes of k-points, the list's energies can be several meV off.", "The crystal's relaxation moved far from the starting structure.", "The crystal's relaxation began in space group C2/c with 16 atoms in the primitive cell, and didn't keep that symmetry.", "The magnetic order is undecided, since the lowest states are too close to rank with confidence. One of them has opposed spins and no net moment, and the values are for another.", "This is the lowest state found from 22 collinear starts. The list's distances and energies, per Np, are from rougher runs with fewer k-points, on one structure close to the final one. The list leaves out further states, from +0.3 up.", "The states in the list of orders may have different fillings of the f orbitals, and much of their differences in energy may not be a coupling of the spins.", "Parallel spins gain 189 meV per Np by a distortion that changes the crystal's symmetry, to which an opposed order led. Much of that gain may come from another filling of the f orbitals, and not from the atoms' moves."]}}